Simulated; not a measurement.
{"formula": "BaCu2GeS4", "space_group": "P3_121", "property": "relaxed structure and ground state", "method": {"name": "MS2", "program": "VASP 6.6.1", "in_general": "The crystal is relaxed with density functional theory in VASP, a plane-wave PAW code, using MS2, a meta-GGA functional, with spin. DFT starts from a learned potential's guess (PET-MAD or PET-OMat) where that lies near the starting structure, and from the starting structure too where the guess goes far. A few collinear magnetic orders are tried wherever a moment survives, and the relaxation keeps the starting symmetry unless such an order lowers it. All this is at 0 K, for perfectly ordered crystals, without zero-point energy, spin–orbit coupling, a Hubbard U or long-range dispersion forces. VASP gives the energies, forces and stresses, and our own optimiser moves the atoms and the cell, with the stress corrected for the finite cutoff. In our tests, runs on one structure settled in states up to 0.17 eV per atom apart, and volumes were up to 8% too small."}, "structure": {"cell": {"a": 6.217, "c": 15.428}, "sites": [["Ba", "3a", 0.4336, 0, "1/3"], ["Cu", "6c", 0.0691, 0.4224, 0.4223], ["Ge", "3b", 0.2896, 0, "5/6"], ["S", "6c", 0.0448, 0.53, 0.0528], ["S", "6c", 0.0933, 0.7629, 0.4977]], "relaxed_in": "MS2", "starting_structure": "a measured one from the Crystallography Open Database", "before_relaxation": {"space_group": "P3_1", "cell": {"a": 6.215, "c": 15.534}, "sites": [["Ba", "3a", 0, 0.4363, 0], ["Cu", "3a", 0.0746, 0.4109, 0.7561], ["Cu", "3a", 0.4083, 0.075, 0.9097], ["Ge", "3a", 0, 0.286, 0.4991], ["S", "3a", 0.0379, 0.5199, 0.3892], ["S", "3a", 0.0931, 0.7626, 0.8316], ["S", "3a", 0.3298, 0.2375, 0.5051], ["S", "3a", 0.5166, 0.037, 0.2816]]}}, "values": {"volume_Å3_per_atom": 21.52, "density_g_per_cm3": 4.49, "formation_energy_eV_per_atom": -0.852, "band_gap_eV": 1.37, "least_direct_gap_eV": 1.37, "magnetic_order": "none"}, "measured": ["Measured at an unlisted temperature, in space group P3_1: a = 6.215 Å and c = 15.534 Å (Zeitschrift für Naturforschung B 34, 386, 1979; COD 7221250). The relaxed volume is 0.6% smaller. The relaxed crystal is more symmetric than the measured one: its cell's shape differs by strains of up to 0.5%, and its atoms are displaced by up to 0.12 Å."], "notes_on_the_results": {"notes": ["Relaxed BaCu₂GeS₄: space group P3_121, 24 atoms in the primitive cell, 21.52 Å³ per atom, 4.49 g/cm³", "The crystal began in space group P3_1 with 24 atoms in the primitive cell, and ended within 0.03 Å of this higher symmetry.", "Neighbours: Ba has 8 S at 3.16 to 3.24 Å. Cu has 4 S (2 at 2.33, 1 at 2.35 and 1 at 2.39 Å) [CuS₄, with angles of 96 to 130°]. Ge has 4 S (2 at 2.23 and 2 at 2.24 Å) [GeS₄ tetrahedron, angles 105 to 116°]. S1 has 1 Ge at 2.23 Å, 2 Cu at 2.33 and 2.39 Å and 2 Ba at 3.20 and 3.24 Å. S2 has 1 Ge at 2.24 Å, 2 Cu at 2.33 and 2.35 Å and 2 Ba at 3.16 and 3.18 Å. The shortest Ba–Cu distance is 3.43 Å, Cu–Ge 3.66 Å and Ba–Ge 3.99 Å.", "DFT ends in this structure both from the starting structure and from a learned potential's guess.", "Formation energy: −0.852 eV per atom, from bcc Ba (space group Im-3m), fcc Cu (space group Fm-3m), Ge (space group Fd-3m) and orthorhombic S₈ (space group Fddd).", "Magnetism: no moments survive from a start with parallel spins.", "Band gap (MS2): 1.37 eV, direct, at Γ."], "on_the_method": {"caveats": ["It was published in P3₁, but has P3₁21 within 0.1 Å."]}}, "run_times": {"this_calculation": ["The learned potential PET-MAD, first guess at the structure, which DFT may not use (24 atoms): 11 s on 4 vCPUs (Intel Xeon).", "VASP, MS2 single point, 2 runs (24 atoms, 9 k-points, spin-polarised, light settings): 3.8 to 4.9 min each on 16 vCPUs.", "The learned potential PET-OMat, finite-difference Hessian to precondition DFT's relaxation, 3 runs (24 atoms): 9 to 13 s each on 4 vCPUs (AMD EPYC), summing to 31 s.", "VASP, MS2 relaxation, 3 runs (24 atoms): from 16 min (50 k-points, 3 steps) to 24 min (9 k-points, 5 steps) on 16 vCPUs, summing to 59 min.", "VASP, MS2 single point with band energies (24 atoms, 32 k-points, bands at 57 k-points): 23 min on 16 vCPUs (Intel Xeon).", "Together these used 24 vCPU-hours."]}}